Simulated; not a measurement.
{"formula": "ZnPt3O6", "space_group": "Cmmm", "property": "self-trapping of a carrier as a small polaron", "of": {"carrier": "hole"}, "method": {"name": "r²SCAN supercell at one k-point, searched from several distortions in PBEsol, with the carrier's self-interaction avoided by taking its energy from an orbital of the distorted, neutral cell and its forces from a run with a twentieth of it", "program": "VASP 6.6.1, with our DFT code for the permittivities", "known_error": "In 34 cases in oxides and halides, of which only three were free holes, it agreed with measurement on whether a carrier traps itself."}, "notes": ["A starting distortion around a single atom was calculated for Pt and O, and for no other element. Much of the valence-band top lies on Pt.", "Only a few of the crystal's bonds and sites were distorted, so a trap elsewhere isn't ruled out.", "The values leave out spin–orbit coupling.", "The remaining notes are on the crystal's structure and ground state.", "The gap of an oxide of Zn, Cd, In or tetravalent Sn in r²SCAN is often half the real one."], "structure": {"cell": {"a": 7.112, "b": 9.937, "c": 3.173}, "sites": [["Zn", "2a", 0, 0, 0], ["Pt", "2b", 0.5, 0, 0], ["Pt", "4f", 0.25, 0.25, 0.5], ["O", "4j", 0, 0.1493, 0.5], ["O", "8p", 0.211, 0.3722, 0]], "relaxed_in": "r²SCAN", "starting_structure": "a calculated one from the Materials Project"}, "values": {"trapping_energy_eV": 0.0}, "ground_state": {"method": "r²SCAN", "program": "our DFT code", "energy_above_hull_meV_per_atom": 0, "magnetic_order": "none"}, "notes_on_the_results": {"notes": ["The supercell has 80 atoms, and its images lie 9.5 Å apart. In that cell, at one mean-value k-point, away from Γ, VASP relaxed four starting distortions with PBEsol, in which none bound the hole, and then the likeliest of them with r²SCAN. In r²SCAN, at that k-point, the undistorted cell's highest filled orbital is 97% on Pt, counting only what lies within spheres about the atoms.", "No self-trapped hole was found. From the likeliest starting structure it spread too far to count as localised in both functionals, even when the forces that it exerts on the atoms were artificially increased. So the trapping energy is given as 0. A large polaron, wider than the cell, isn't ruled out."]}, "run_times": {"this_property": ["Our DFT code, r²SCAN single point (10 atoms, 105 k-points): 8 s on 4 vCPUs (AMD EPYC).", "Our DFT code, r²SCAN DFPT Γ-point phonons, permittivity and Born charges with their ground state (10 atoms, 336 k-points, 1,344-point k-mesh for the density and further k-points of its own for the field's response): 2.2 min on 16 vCPUs (AMD EPYC)."]}}